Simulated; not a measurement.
{"step": "Co(tmeda)Cl2* → Co(CH3N(CH3)CH2CHN(CH3)CH3)Cl2* + H*", "covered_by": "CH3*, 8 in the cell, or 5.4 a nm²", "abbreviations": {"tmeda": "tetramethylethylenediamine, C6H16N2"}, "face": "CoSi₂(111)", "about": "Part of a network of reactions for the thermal atomic layer deposition of CoSi2 on itself. The slab was cut from the crystal at rev-vdW-DF2's lattice (a = 5.349 Å), and is 10.7 Å thick, with its lowest 50% of atoms held and Si outermost. In rev-vdW-DF2 it had the lowest surface energy of 18 endings of 9 low-index faces that aren't polar, each in its smallest cell, at chemical potentials midway between those of the film's equilibria with its two neighbouring solids. In rev-vdW-DF2's tests of this slab with Cl, CO and an adatom, a finer k-mesh than the energies' moved an energy of adsorption by up to 0.02 eV (1.6%), a wider cell (where the site was the same) by 0.01 eV (1.2%), and more held layers by 0.09 eV (7.5%), where the percentages are of those energies' mean size.", "method": "Plane-wave PAW DFT in our DFT code. rev-vdW-DF2 made the structures and vibrations, from starts that learned potentials proposed, and r²SCAN+rVV10, optB88-vdW and RPBE are single points on those structures. optB88-vdW is close kin to rev-vdW-DF2, so their agreement shows little. RPBE has no dispersion, so it binds large fragments too weakly, to the slab and to each other. A star marks what is adsorbed. Energies are electronic, with no zero-point energy unless they say so. PET-MAD ran with D3 dispersion. The slab is Co48Si96, with its lowest 72 atoms held, in a cell of 1.49 nm² by 30 Å, with a dipole correction. Its k-mesh is 2×2 shifted for structures and 3×3 shifted for energies, which are extrapolated from a Gaussian smearing of 0.2 eV. Each energy had a search for lower electronic states. rev-vdW-DF2's also tested for a magnet, and the other methods have spin only where it found one. In a bond or a structure the slab's atoms are marked (s) and the layer's (l), and z is from the slab's highest atom under the layer alone. Atoms count as bonded within 1.22 times the sum of their covalent radii plus 0.1 Å, and hollows of different stacking aren't told apart. Wavenumbers are with the slab held still, so by the reduced mass the stretch of a bond to one of its atoms is too low, by up to about half where that atom is much the lighter. The layer is held still too, so the stretch of a heavy atom's bond to one of its light atoms can be several times too low. The layer's copies are spectators, and whatever the equation names is added to them. Every structure has that same count, which stay whole on the slab but are arranged anew, and its energy is taken against the layer alone, as its own search arranged it, which needn't be the lowest way. What is added can squeeze the spectators into the rest of a small cell, which can cost more than on a wide face at this coverage. Only a metal atom that is added, bare or in a complex, may bond to spectators, and not if one of its ligands is their like. Any other bond to one counts as another species, and so as another step. Whether such a layer would form, or last at a process's temperature, isn't tested here. Each reactant and product is at its lowest found, in a cell of its own with the whole layer. But Co(tmeda)Cl2* was sought by landing the free molecule, so a lower form may lie behind a barrier. A path may pass through such a form, and the values still count from the given one.", "the_layer_alone_in_rev-vdW-DF2": {"copies_by_their_bonds": {"C to 1 Si": 8}, "it_rebuilds_the_face": "It moves atoms of the slab by up to about 0.9 Å."}, "search": "The learned potential PET-MAD began 18 scans and 40 guesses with the bonds half made, tried tops in 112 further arrangements of the spectators, and refined the lowest. DFT tried 1 of its lowest paths, and a lower one may exist. Moves between sites, of the spectators too, are taken to be faster than the step.", "known_errors": ["Against 15 barriers of small molecules on Ru, Rh, Ir and NiAl, derived from measurements (three are those of functionals that match molecular beams, one of them RPBE), the mean absolute error was 0.41 eV (46% of the mean size) in rev-vdW-DF2, 0.50 (55%) in r²SCAN+rVV10, 0.35 (39%) in optB88-vdW and 0.16 (18%) in RPBE. On average rev-vdW-DF2 put the 7 from the gas 0.56 eV (77%) too low, the 5 splittings on the surface 0.29 eV (31%) too low and the 3 recombinations 0.28 eV (22%) too high. In rev-vdW-DF2, 29 differences between them of over 0.2 eV (0.87 on average) were 58% off, and 86% had the right sign. So rev-vdW-DF2 missed our pass mark (0.2 eV and 25%, with differences under 50% off and 85% right in sign). RPBE met it. Trends between faces are barely tested. No measured case had a halogen, a precursor or a large ligand, or was on Mo or a silicide.", "In all 26 whole reactions that were checked against tabulated enthalpies (of metal halides, carbonyls and RuO₄), all four methods put the way from the gaseous precursor to the film too far uphill, by a mean 1.6 to 1.9 eV a molecule (47% to 57% of the mean size). Their spread doesn't show this error, and how it's shared among the steps is unknown.", "That check is of clean faces. Among spectators only two values were checked, water's binding among O on Ru and CO's barrier to burning among O on Rh (with 0.44 of a layer, against the measured 0.5), and the mean absolute error was 0.18 eV (20% of the mean size) in rev-vdW-DF2, 0.33 (37%) in r²SCAN+rVV10, 0.18 (21%) in optB88-vdW and 0.27 (30%) in RPBE. These are too few for a pass.", "A lower arrangement may exist. A fragment that is no step's reactant has seldom had such a start.", "Of 161 random states and tops on covered faces, a search twice as long from another seed found one lower by over 0.1 eV for 29 (18%), by 1.12 eV at most, and only a higher one for 25. It found one for 1 of the 2 that had none.", "In 14 random cases with no spin in the narrower cells, VASP's r²SCAN+rVV10 gave the saddles' heights over their two ends within 0.008 eV of this program's on average (1.0% of their mean size), and 0.04 eV at worst."], "outcome": "On the lowest proposed path DFT couldn't converge this step's saddle, so the barrier is only an estimate, which may be too high or too low. The top is no stationary point: DFT relaxed it with its reacting coordinates held where PET-MAD's path was highest, and with springs on any other bond within the adsorbate that was about to part. ", "in_rev-vdW-DF2": {"apart": {"Co(tmeda)Cl2*": "Co to 1 Co and 2 Si; Cl to 1 Si (×2)"}, "at_the_top": {"bonds_to_the_slab_Å": {"Co1–Si(s)": [2.3], "Co1–Co(s)": [2.6], "Cl26–Si(s)": [2.23], "Cl27–Si(s)": [2.23]}, "own_bonds_Å": {"C2–N6": 1.46, "N6–C7": 1.45, "N6–C11": 1.45, "Co1–C14": 1.96, "C11–C14": 1.52, "Co1–H16": 1.48, "Co1–N17": 1.97, "C14–N17": 1.42, "N17–C18": 1.47, "N17–C22": 1.48, "Co1–Cl26": 2.53, "Co1–Cl27": 2.43}, "bader_charge_e": -1.06, "bader_charges_e": {"Co1": 0.39, "C2": 0.33, "N6": -0.94, "C7": 0.33, "C11": 0.36, "C14": 0.24, "N17": -1.0, "C18": 0.31, "C22": 0.31, "Cl26": -0.69, "Cl27": -0.7}, "work_function_eV": {"the_layer_alone": 4.21, "with_it": 3.48}, "to_the_nearest_spectators_Å": ["H8–H(l) 2.15", "H15–H(l) 2.18", "H19–H(l) 2.20"], "structure_Å": "Co1 0.00 0.00 1.76; C2 3.83 -2.18 4.62; H3 3.90 -1.73 5.64; H4 3.11 -3.01 4.66; H5 4.82 -2.58 4.36; N6 3.41 -1.20 3.62; C7 4.40 -0.15 3.49; H8 5.38 -0.60 3.32; H9 4.46 0.49 4.41; H10 4.16 0.49 2.63; C11 2.10 -0.69 4.00; H12 1.45 -1.55 4.18; H13 2.19 -0.14 4.98; C14 1.45 0.30 3.04; H15 2.15 1.06 2.68; H16 0.99 -0.41 0.73; N17 0.24 0.87 3.52; C18 0.24 2.34 3.64; H19 0.63 2.78 2.72; H20 0.86 2.63 4.50; H21 -0.79 2.70 3.80; C22 -0.47 0.25 4.65; H23 0.05 0.48 5.60; H24 -0.52 -0.84 4.52; H25 -1.48 0.65 4.68; Cl26 0.28 -2.49 2.14; Cl27 -2.38 -0.31 2.12; Co(s) -0.36 -0.53 -0.76; Si(s) 0.66 1.45 0.09; Si(s) 0.69 -2.48 -0.05; Si(s) -2.63 -0.47 -0.10; H(l) 6.32 1.02 2.26; H(l) 2.94 3.05 2.25; H(l) 1.51 4.76 2.35"}}, "notes": ["The clean face's top is no saddle."], "doubts": ["The barrier to getting through the layer from the gas has no estimate here, and may be what limits this step.", "Some of these results are doubtful; see the notes after them."], "notes_on_the_results": {"doubts": ["Co(tmeda)Cl2*, with the layer, moves an atom of the slab by about 0.98 Å, so it doesn't simply lie on the face as that was cut.", "The top, with the layer, moves an atom of the slab by about 0.94 Å, so it doesn't simply lie on the face as that was cut."]}, "run_times": ["a search for a fragment's layers with the learned potential PET-MAD (224 atoms): 6,232 s on 16 vCPUs (AMD EPYC).", "anneals by molecular dynamics, and relaxations with a learned potential, and not DFT (176 atoms): 115 s on one shared H100.", "relaxations with a learned potential, and not DFT (176 atoms): 1 s on one shared H100.", "rev-vdW-DF2 relaxation of a slab in our DFT code, 4 runs (176 atoms): 101 to 606 s each on 16 vCPUs (AMD EPYC, Intel Xeon).", "rev-vdW-DF2 single point on a slab in our DFT code, with a search for lower electronic states, 3 runs (176 atoms): 54 to 1,195 s each on 16 vCPUs (AMD EPYC, Intel Xeon).", "a search for a fragment's poses with the learned potential PET-MAD (171 atoms): 2,163 s on 16 vCPUs (Intel Xeon).", "a search for a step's saddles with the learned potential PET-MAD, 2 runs (171 to 203 atoms): 5,606 to 6,373 s each on 16 vCPUs (AMD EPYC).", "a search for a fragment's poses among spectators with the learned potential PET-MAD (203 atoms): 4,209 s on 16 vCPUs (Intel Xeon).", "rev-vdW-DF2 search for a saddle and its ends in our DFT code, with the learned potential PET-MAD choosing the steps (203 atoms): 2,946 s on 16 vCPUs (Intel Xeon).", "r²SCAN+rVV10 single point on a slab in our DFT code, with a search for lower electronic states (176 atoms): 305 s on 16 vCPUs (AMD EPYC).", "optB88-vdW single point on a slab in our DFT code, with a search for lower electronic states (176 atoms): 122 s on 16 vCPUs (AMD EPYC).", "RPBE single point on a slab in our DFT code, with a search for lower electronic states (176 atoms): 102 s on 16 vCPUs (Intel Xeon).", "rev-vdW-DF2 single point on a slab in our DFT code, with a search for lower electronic states (203 atoms): 457 s on 32 vCPUs (Intel Xeon).", "r²SCAN+rVV10 single point on a slab in our DFT code, with a search for lower electronic states (203 atoms): 295 s on 32 vCPUs (Intel Xeon).", "optB88-vdW single point on a slab in our DFT code, with a search for lower electronic states (203 atoms): 78 s on 32 vCPUs (Intel Xeon).", "RPBE single point on a slab in our DFT code, with a search for lower electronic states (203 atoms): 58 s on 32 vCPUs (Intel Xeon).", "rev-vdW-DF2 force constants of an adsorbate by finite differences in our DFT code, 5 runs (203 atoms): 717 to 3,431 s each on 16 vCPUs (AMD EPYC, Intel Xeon)."]}